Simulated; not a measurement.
{"formula": "Na2ThF6", "space_group": "P321", "property": "surface energy and band edges", "of": {"face": "(0 1 -1 1)", "termination": "half a plane of F, with F at 0.36 Å and F at 0.78 Å beneath it as cut"}, "method": {"name": "r²SCAN on a slab, with HSE06 for the band edges that are marked so", "program": "dft", "known_error": "In our tests on ten faces, ionisation energies were on average 0.4 eV off in HSE06 and 0.8 in r²SCAN, and up to 1.1 and 1.7 too low (MgO), and seven faces' affinities 0.3 and 0.4 eV off on average, and up to 0.9 and 1.2; the surface energy is untested."}, "notes": ["The band edges are the crystal's own, and leave out the face's states in the gap.", "The cut leaves half of one plane on each side, and a face that ends in a whole plane can have very different values.", "The cut breaks 18.3 Na–F (2.28 to 2.92 Å) and 7.9 Th–F (2.44 Å) bonds per nm², for the two new faces together.", "The slab is bare and stoichiometric. A learned potential (PET-OMat) chose its cut and starting positions, from which r²SCAN relaxed it, with its middle held. A reconstruction may have been missed.", "The remaining notes are on the crystal's structure and ground state.", "The gap of a halide in r²SCAN is typically 25 to 35% too narrow, by our tests.", "With spin–orbit coupling a gap in r²SCAN is usually too narrow, so it needn't be nearer the real one than the gap without."], "caution": "Some of these results are doubtful; see the notes after them.", "structure": {"cell": {"a": 5.946, "c": 3.838}, "sites": [["Na", "2d", "1/3", "2/3", 0.4111], ["Th", "1a", 0, 0, 0], ["F", "3e", 0.618, 0, 0], ["F", "3f", 0.2536, 0, 0.5]], "relaxed_in": "r²SCAN", "starting_structure": "a calculated one from the Materials Project", "slab": {"atoms": 108, "thickness_A": 18.5, "surface_cell": {"a": 5.95, "b": 12.84, "gamma": 90.0}}}, "values": {"surface_energy_J_per_m2": 0.56, "ionisation_energy_eV": 9.6, "electron_affinity_eV": 2.25, "ionisation_energy_hse06_eV": 10.68, "electron_affinity_hse06_eV": 1.61, "gap_at_face_eV": 6.71, "filled_surface_states_above_valence_top_eV": 0.64, "tensile_surface_stress_averaged_over_directions_N_per_m": 0.1, "outer_atoms_move_out_from_slab_middle_A": {"F": -0.1}}, "ground_state": {"method": "r²SCAN", "program": "dft", "energy_above_hull_meV_per_atom": 0, "magnetic_order": "none"}, "notes_on_the_results": {"notes": ["The gap is wider than any in our tests, so the band edges may be off by more than in those.", "The values leave out spin–orbit coupling, which takes the crystal's gap from 7.35 to 7.20 eV, and can move both band edges."]}, "run_times": {"this_property": ["The learned potential PET-OMat, first guess at the structure, which DFT may not use (9 atoms): 7 s on 4 vCPUs (AMD EPYC).", "The learned potential PET-OMat, screening and relaxations of candidate slabs, 3 runs (at most 128 atoms): from 2.0 min (1 face) to 9.7 min (13 faces) on 16 vCPUs, summing to 14 min.", "r²SCAN relaxation in a fixed cell, 6 runs (cell with vacuum): from 15 s (36 atoms, 15 k-points, 6 steps) to 1.8 min (108 atoms, 6 k-points, 9 steps) on 16 vCPUs, summing to 5.6 min.", "r²SCAN single point, 5 runs: from 12 s (9 atoms, 120 k-points) to 32 s (27 atoms, 24 k-points, cell with vacuum) on 4 vCPUs (AMD EPYC), summing to 91 s.", "r²SCAN single point, 7 runs (cell with vacuum): from 14 s (36 atoms, 24 k-points) to 67 s (108 atoms, 8 k-points) on 16 vCPUs (AMD EPYC), summing to 3.7 min.", "r²SCAN single point with band energies, 3 runs (cell with vacuum): from 35 s (36 atoms, 24 k-points, bands at 33 k-points) to 2.3 min (108 atoms, 8 k-points, bands at 18 k-points) on 16 vCPUs (AMD EPYC), summing to 5.1 min.", "r²SCAN single point with band energies, 2 runs (9 atoms, bands at 1 k-point): 5 s (60 k-points) and 5 s (72 k-points) on 4 vCPUs (AMD EPYC).", "HSE06 single point with band energies (9 atoms, 60 k-points, bands at 2 k-points): 17 s on 16 vCPUs (AMD EPYC).", "HSE06 single point, 3 runs (cell with vacuum): from 45 s (27 atoms, 12 k-points) to 87 s (72 atoms, 3 k-points) on 16 vCPUs, summing to 3.6 min.", "Together these used 8.7 vCPU-hours.", "These runs were for 3 cuts of its faces together."]}}